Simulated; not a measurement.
{"film": "organosilicate glass (SiCOH) with two methyl groups to three Si", "guest": "Ru", "charge": "0", "method": "Plane-wave PAW DFT in our DFT code, at Γ, in fixed periodic cells with one added atom of the guest. Many starts were proposed by a learned potential, and r²SCAN found every structure here, with a cutoff of 330 eV, coarse grids and a held total spin. Energies are single points at those structures, with a free spin and the program's search for lower electronic states, in r²SCAN, r²SCAN+rVV10 and PBEsol at 570 eV, and in HSE06 and DD-PBE0 at 510 eV. (The cutoffs are smooth, and the program's warnings quote their upper ends, 10% higher.) Another method may prefer another site, spin or path than r²SCAN's. DD-PBE0 is PBE0 with 1/ε∞ of exact exchange, here 0.48. A full shell with a wide gap was tested for a magnetic state only in r²SCAN. There is no spin–orbit coupling, and no thermal or zero-point term. A cell's highest filled and lowest empty Kohn–Sham levels are given where they lie at the guest, shifted for its images, which can put them outside the gap.", "cells": "The film is modelled by 5 periodic cells, with no surface, which were chosen from 12 for a low energy and a wide gap. Each was built from chosen groups, with no dangling bond, by Wooten, Winer and Weaire's bond switching on our own rough springs, at a chosen 1.45 g/cm³, so its chemistry is assumed, and a deposited film has more defects. The learned potential PET-MAD-S 1.6 then relaxed each, with or without a brief anneal, and kept whichever of 50 or more local disturbances lowered it, and r²SCAN+rVV10 relaxed it to zero stress. This record uses 4 of them.", "check_against_measurements": "This film and charge haven't been checked. In the method's main check, which it missed, singly charged ions' barriers in SiO₂ and As₂Se₃ were about a quarter too low. Six looser comparisons were from 56% too low to 31% too high, and four disputed or doubtful measurements were missed by factors of 2 to 9.", "known_errors": "Cells' barriers scatter by a median 21% of their mean. A missed chain leaves a barrier too high, and a missed site too low. Searched twice as hard from another seed, 11 barriers under 2.8 eV moved by a mean of 7% (37% at worst). Higher ones are usually too high: 11 moved by a mean of 12% (39% at worst), mostly downwards. The RPA, at r²SCAN's structures, differed from 113 full shells' barriers by a mean of 4%, and VASP's r²SCAN from 14 barriers by 1%. In cells four times as large, 9 barriers at charge +1 moved by a mean of 1.4%, and 3 other saddles weren't found again. Real films have rarer and deeper traps, and other defects, than a few small cells do.", "film_alone": {"atoms_in_a_cell": {"Si": 27, "C": 18, "O": 45, "H": 54}, "density_g_per_cm3": 1.6, "r²SCAN_permittivity_at_Γ_as_a_median_of_three_cells": {"static": 3.08, "optical": 2.09}, "gap_at_Γ_eV": {"r²SCAN": 6.3, "r²SCAN+rVV10": 6.16, "PBEsol": 5.66, "HSE06": 7.13, "DD-PBE0": 9.95}}, "definitions": "A cell's barrier is the highest top on the lowest chain of hops found that takes the guest from its lowest site to a site at least 10 Å away, and counts from the lowest site. The search, in r²SCAN, pulled the guest from the low sites in many directions, ran elastic bands between some of them, converged the saddles that mattered, and relaxed to both sides of each. The other methods were run only at the first site and r²SCAN's one or two highest tops, so they can miss their own highest. It's that atom's own barrier, with no field and no other defect. The charge is the whole cell's, and the barrier has no correction for its images. The film's strain energy is that of its atoms as they stand, with the guest taken away, over the untouched film. Its lasting change compares the last site with the first, each emptied and relaxed. Two of the film's atoms count as bonded up to 0.33 Å over their covalent radii's sum, unless both are Si, Ge, B or P and they share two or more N, O or C neighbours. A bond is listed as broken or made only if their distance also changes by over 0.5 Å, and a metal's contacts with metals, Si or Ge aren't listed.", "this_charge's_mean_energy_over_the_stablest_at_mid-gap_eV": {"r²SCAN": 0.0, "HSE06": 0.0}, "mean_barrier_eV": {"r²SCAN": 3.21, "r²SCAN+rVV10": 3.19, "PBEsol": 3.08, "HSE06": 3.22, "DD-PBE0": 3.19}, "methods_spread_percent_of_r²SCAN's": 4, "methods_agree_on_the_cells'_order": false, "rates": {"about": "log₁₀ of the rate a second of such a move, from each method's mean barrier, with an assumed prefactor of 10¹³ a second, no field, and the film and the charge unchanged. An error of 0.2 eV is 1.5 powers of ten at 400 °C.", "100 °C": {"r²SCAN": -30.4, "r²SCAN+rVV10": -30.1, "PBEsol": -28.6, "HSE06": -30.5, "DD-PBE0": -30.1, "r²SCAN's_slowest_and_fastest_cells": [-39.9, -21.8]}, "400 °C": {"r²SCAN": -11.0, "r²SCAN+rVV10": -10.9, "PBEsol": -10.1, "HSE06": -11.1, "DD-PBE0": -10.9, "r²SCAN's_slowest_and_fastest_cells": [-16.3, -6.3]}}, "by_cell": {"cell 1": {"search": "464 pulls (123 of them drawing together atoms of the film that had lost a bond) and 23 bands met 370 sites and 28 converged saddles, in 32,978 force calls, of which the last 7,222 gained little or nothing.", "barrier_eV": {"r²SCAN+rVV10": 3.91, "PBEsol": 3.7, "DD-PBE0": 3.91}, "r²SCAN": {"lowest_site": {"film's_bonds_changed": {"broken": {"Si–C": 1, "C–H": 1}}, "neighbours_Å": "H 1.56, C 1.99, C 2.04, O 2.37", "guest's_Bader_charge_e": 0.15, "cell's_moment_μB": 0, "highest_filled_level": {"share_on_the_guest": 0.78}, "lowest_empty_level": {"over_the_film's_valence_edge_eV": 4.95}, "film's_strain_energy_eV": 6.97}, "highest_top": {"distance_from_the_lowest_site_Å": 6.5, "film's_bonds_changed_since_then": {"broken": {"C–H": 5}, "made": {"Si–C": 1, "C–H": 2, "C–C": 1}}, "neighbours_Å": "H 1.54, H 1.55, H 1.56, H 1.59, H 1.98, H 2.27", "guest's_Bader_charge_e": 0.32, "cell's_moment_μB": 0, "highest_filled_level": {"over_the_film's_valence_edge_eV": 2.78, "share_on_the_guest": 0.71}, "film's_strain_energy_eV": 10.42, "atoms_within_3.6_Å_of_the_guest_xyz": "H 0.19 0.22 1.51; H 0.81 -1.31 -0.13; H -0.76 -1.06 0.86; H -1.43 -0.69 0.05; H 1.16 1.57 -0.31; H 1.57 0.33 -1.62; C 1.69 1.37 -1.27; H 2.21 -1.55 1.27; H -1.62 2.51 0.10; H 0.63 2.57 1.43; H 2.75 1.46 -1.01; H 0.99 -0.84 -3.05; H 1.81 1.66 2.35; H 2.31 -0.30 2.50; C 2.26 -1.38 2.34; C 1.64 2.61 1.85"}, "hops": [{"top_eV": 2.65, "top_is": "the highest point of a pull or a band, as no saddle converged", "neighbours_at_the_top_Å": "H 1.61, H 1.96, O 2.23", "next_site_eV": 1.49, "neighbours_there_Å": "H 1.58, H 2.02, C 2.08, O 2.17", "guest_moves_Å": 2.0, "film's_largest_move_Å": 2.6}, {"top_eV": 3.17, "top_is": "the highest point of a pull or a band, as no saddle converged", "neighbours_at_the_top_Å": "H 1.55, C 1.82", "next_site_eV": 0.67, "neighbours_there_Å": "H 1.55, C 1.81, H 2.01, Si 2.27, O 2.61", "guest_moves_Å": 1.4, "film's_largest_move_Å": 3.0}, {"top_eV": 2.66, "top_is": "the highest point of a pull or a band, as no saddle converged", "next_site_eV": 1.01, "neighbours_there_Å": "H 1.57, H 2.04, C 2.06, O 2.26, O 2.31", "guest_moves_Å": 1.4, "film's_largest_move_Å": 3.8, "lesser_sites_passed": 1}, {"top_eV": 2.44, "top_is": "the highest point of a pull or a band, as no saddle converged", "neighbours_at_the_top_Å": "H 1.90, O 2.27, O 2.33", "next_site_eV": 0.65, "neighbours_there_Å": "H 1.55, H 1.57, C 2.00, C 2.00", "guest_moves_Å": 5.1, "film's_largest_move_Å": 3.1, "lesser_sites_passed": 6}, {"top_eV": 3.25, "next_site_eV": 0.88, "neighbours_there_Å": "H 1.59, H 1.59, H 1.62, C 1.83, C 2.11, O 2.31", "guest_moves_Å": 2.7, "film's_largest_move_Å": 3.0, "lesser_sites_passed": 2}, {"top_is": "the highest point of a pull or a band, as no saddle converged", "neighbours_at_the_top_Å": "H 1.54, H 1.55, H 1.56, H 1.59, H 1.98, H 2.27", "next_site_eV": 3.22, "neighbours_there_Å": "H 1.55, H 1.55, H 1.56, H 1.58, H 1.97, H 2.02, H 2.33, O 2.43", "guest_moves_Å": 9.4, "film's_largest_move_Å": 7.9, "lesser_sites_passed": 10}], "film's_bonds_changed_at_the_end": {"broken": {"C–H": 5}, "made": {"Si–C": 1, "C–H": 2, "C–C": 1}}, "lasting_change_in_the_film_eV": 3.11}}, "cell 2": {"search": "339 pulls (65 of them drawing together atoms of the film that had lost a bond) and 17 bands met 294 sites and 15 converged saddles, in 24,449 force calls, of which the last 8,010 gained little or nothing.", "barrier_eV": {"r²SCAN+rVV10": 3.52, "PBEsol": 3.37, "HSE06": 3.45, "DD-PBE0": 3.17}, "r²SCAN": {"lowest_site": {"film's_bonds_changed": {"broken": {"Si–C": 1, "C–H": 1}}, "neighbours_Å": "H 1.53, C 2.01, C 2.02, Si 2.29", "guest's_Bader_charge_e": 0.02, "cell's_moment_μB": 0, "highest_filled_level": {"over_the_film's_valence_edge_eV": 2.35, "share_on_the_guest": 0.72}, "lowest_empty_level": {"over_the_film's_valence_edge_eV": 4.76}, "film's_strain_energy_eV": 7.69}, "highest_top": {"distance_from_the_lowest_site_Å": 2.0, "film's_bonds_changed_since_then": {"made": {"C–H": 1}}, "neighbours_Å": "H 1.72, H 1.87, H 2.20, C 2.38, Si 2.41", "guest's_Bader_charge_e": 0.19, "cell's_moment_μB": 2.0, "guest's_Hirshfeld_moment_μB": 1.67, "highest_filled_level": {"over_the_film's_valence_edge_eV": 3.23, "share_on_the_guest": 0.56}, "lowest_empty_level": {"over_the_film's_valence_edge_eV": 4.29, "share_on_the_guest": 0.7}, "film's_strain_energy_eV": 4.79}, "hops": [{"top_is": "the highest point of a pull or a band, as no saddle converged", "neighbours_at_the_top_Å": "H 1.72, H 1.87, H 2.20, C 2.38, Si 2.41", "next_site_eV": 1.11, "neighbours_there_Å": "H 1.55, H 1.73, H 1.92, C 2.07, O 2.50, Si 2.66", "guest_moves_Å": 1.9, "film's_largest_move_Å": 2.5}, {"top_eV": 2.57, "top_is": "the highest point of a pull or a band, as no saddle converged", "neighbours_at_the_top_Å": "H 1.55, H 2.01, C 2.08, O 2.21, O 2.31, Si 2.39", "next_site_eV": 0.72, "neighbours_there_Å": "H 1.55, C 1.80, Si 2.30, O 2.33", "guest_moves_Å": 2.0, "film's_largest_move_Å": 1.8}, {"top_eV": 2.6, "top_is": "the highest point of a pull or a band, as no saddle converged", "next_site_eV": 0.57, "neighbours_there_Å": "H 1.53, H 1.54, C 2.06, C 2.06, O 2.49, O 2.53", "guest_moves_Å": 2.8, "film's_largest_move_Å": 3.8, "lesser_sites_passed": 2}, {"top_eV": 1.93, "top_is": "the highest point of a pull or a band, as no saddle converged", "next_site_eV": 0.56, "neighbours_there_Å": "H 1.59, C 1.79, H 1.93, Si 2.27, O 2.56", "guest_moves_Å": 1.8, "film's_largest_move_Å": 3.8, "lesser_sites_passed": 5}, {"top_eV": 3.04, "top_is": "the highest point of a pull or a band, as no saddle converged", "neighbours_at_the_top_Å": "H 1.54, C 1.81, H 2.13, Si 2.43", "next_site_eV": 0.87, "neighbours_there_Å": "H 1.56, C 1.81, Si 2.27, H 2.28", "guest_moves_Å": 2.4, "film's_largest_move_Å": 3.0, "lesser_sites_passed": 1}, {"top_eV": 1.97, "neighbours_at_the_top_Å": "H 1.56, H 1.75, C 1.90, O 2.63", "next_site_eV": 1.06, "neighbours_there_Å": "H 1.56, H 1.69, C 2.11, O 2.30, O 2.55, O 2.62", "guest_moves_Å": 1.7, "film's_largest_move_Å": 1.8}], "film's_bonds_changed_at_the_end": {"broken": {"C–H": 1}, "made": {"Si–C": 1, "C–H": 1}}, "lasting_change_in_the_film_eV": 0.0}}, "cell 3": {"search": "1080 pulls (311 of them drawing together atoms of the film that had lost a bond) and 26 bands met 675 sites and 44 converged saddles, in 58,660 force calls, of which the last 6,750 gained little or nothing. It had gone on from a lower site that was found after it first ended.", "barrier_eV": {"r²SCAN": 2.8, "r²SCAN+rVV10": 2.74, "PBEsol": 2.7, "HSE06": 2.83, "DD-PBE0": 2.74}, "r²SCAN": {"lowest_site": {"film's_bonds_changed": {"broken": {"Si–C": 1, "C–H": 2}, "made": {"C–C": 1}}, "neighbours_Å": "H 1.57, H 1.58, H 2.01, C 2.06, Si 2.27, O 2.49, O 2.65", "guest's_Bader_charge_e": 0.02, "cell's_moment_μB": 0, "highest_filled_level": {"over_the_film's_valence_edge_eV": 2.31, "share_on_the_guest": 0.68}, "lowest_empty_level": {"over_the_film's_valence_edge_eV": 5.09, "share_on_the_guest": 0.41}, "film's_strain_energy_eV": 7.43}, "highest_top": {"distance_from_the_lowest_site_Å": 1.2, "film's_bonds_changed_since_then": {"made": {"Si–C": 1}}, "neighbours_Å": "H 1.55, H 1.57, H 1.75, H 2.00, O 2.48", "guest's_Bader_charge_e": 0.47, "cell's_moment_μB": 0, "highest_filled_level": {"over_the_film's_valence_edge_eV": 2.66, "share_on_the_guest": 0.59}, "lowest_empty_level": {"over_the_film's_valence_edge_eV": 4.75, "share_on_the_guest": 0.5}, "film's_strain_energy_eV": 7.74}, "hops": [{"top_eV": 2.8, "neighbours_at_the_top_Å": "H 1.55, H 1.57, H 1.75, H 2.00, O 2.48", "next_site_eV": 1.62, "neighbours_there_Å": "H 1.55, H 1.56, H 1.58, H 1.91, C 2.08, O 2.25", "guest_moves_Å": 3.9, "film's_largest_move_Å": 4.1, "lesser_sites_passed": 3}, {"top_eV": 2.67, "top_is": "the highest point of a pull or a band, as no saddle converged", "neighbours_at_the_top_Å": "H 1.55, H 1.56, H 1.58, C 2.10, H 2.11, O 2.39, O 2.64", "next_site_eV": 1.35, "neighbours_there_Å": "H 1.56, H 1.57, C 2.02, H 2.02, O 2.35", "guest_moves_Å": 1.2, "film's_largest_move_Å": 4.2, "lesser_sites_passed": 3}, {"top_eV": 2.6, "top_is": "the highest point of a pull or a band, as no saddle converged", "neighbours_at_the_top_Å": "H 1.54, H 1.54, H 1.60, H 1.81", "next_site_eV": 1.53, "neighbours_there_Å": "H 1.53, H 1.56, H 1.56, C 2.09, H 2.20, O 2.39, O 2.55", "guest_moves_Å": 5.2, "film's_largest_move_Å": 6.6, "lesser_sites_passed": 8}, {"top_eV": 2.23, "neighbours_at_the_top_Å": "H 1.56, H 1.57, H 2.10, H 2.20, O 2.25, Si 2.32, O 2.53", "next_site_eV": 1.53, "neighbours_there_Å": "H 1.54, H 1.56, H 2.00, C 2.08, O 2.52", "guest_moves_Å": 1.0, "film's_largest_move_Å": 2.7, "lesser_sites_passed": 2}, {"top_eV": 2.7, "neighbours_at_the_top_Å": "H 1.53, H 1.54, H 1.77, H 2.16, Si 2.38, O 2.60", "next_site_eV": 1.43, "neighbours_there_Å": "H 1.53, H 1.56, H 1.58, C 2.10, O 2.34, O 2.34, O 2.50", "guest_moves_Å": 3.4, "film's_largest_move_Å": 5.5, "lesser_sites_passed": 3}, {"top_eV": 2.49, "top_is": "the highest point of a pull or a band, as no saddle converged", "next_site_eV": 2.04, "neighbours_there_Å": "H 1.53, H 1.54, H 1.54, H 1.94, H 2.03, C 2.08", "guest_moves_Å": 4.5, "film's_largest_move_Å": 5.5, "lesser_sites_passed": 6}], "film's_bonds_changed_at_the_end": {"broken": {"C–H": 3}, "made": {"Si–C": 1, "C–H": 2}}, "lasting_change_in_the_film_eV": 0.86}}, "cell 4": {"search": "925 pulls (363 of them drawing together atoms of the film that had lost a bond) and 36 bands met 814 sites and 36 converged saddles, in 69,257 force calls, of which the last 8,058 gained little or nothing. It had gone on from a lower site that was found after it first ended.", "barrier_eV": {"r²SCAN": 2.58, "r²SCAN+rVV10": 2.59, "PBEsol": 2.54, "HSE06": 2.68, "DD-PBE0": 2.92}, "r²SCAN": {"lowest_site": {"film's_bonds_changed": {"broken": {"Si–C": 1, "C–H": 5}, "made": {"C–H": 2, "C–C": 1}}, "neighbours_Å": "H 1.54, H 1.55, H 1.62, C 2.21, C 2.23, Si 2.31, O 2.49", "guest's_Bader_charge_e": 0.11, "cell's_moment_μB": 0, "highest_filled_level": {"over_the_film's_valence_edge_eV": 1.99, "share_on_the_guest": 0.69}, "lowest_empty_level": {"over_the_film's_valence_edge_eV": 4.84, "share_on_the_guest": 0.34}, "film's_strain_energy_eV": 9.19}, "highest_top": {"distance_from_the_lowest_site_Å": 0.9, "film's_bonds_changed_since_then": {"broken": {"C–C": 1}, "made": {"C–H": 2}}, "neighbours_Å": "H 1.58, H 1.84, C 1.94, H 2.00, Si 2.27, O 2.36", "guest's_Bader_charge_e": -0.12, "cell's_moment_μB": 0, "highest_filled_level": {"over_the_film's_valence_edge_eV": 2.53, "share_on_the_guest": 0.71}, "lowest_empty_level": {"over_the_film's_valence_edge_eV": 4.68, "share_on_the_guest": 0.24}, "film's_strain_energy_eV": 8.17, "atoms_within_3.6_Å_of_the_guest_xyz": "H -0.10 -1.24 0.97; H 0.02 1.61 0.89; C 0.89 0.94 1.45; H -0.77 -1.11 -1.47; Si -1.98 -0.41 1.04; O 0.63 1.73 -1.47; H 1.93 1.13 1.19; C -0.29 -0.74 -2.43; H 0.68 1.00 2.51; H 0.67 -1.23 -2.56; Si -0.27 1.08 -2.72; O -3.20 0.46 0.33; O -2.06 -0.04 2.64; C 0.60 3.16 0.98; O -2.61 -1.94 0.98; Si 0.53 3.29 -0.84; H -0.98 -1.21 -3.15; O -1.78 1.66 -2.60"}, "hops": [{"neighbours_at_the_top_Å": "H 1.54, H 1.96, H 1.98, Si 2.23", "neighbours_there_Å": "H 1.54, H 1.60, C 2.05, H 2.25, O 2.28", "guest_moves_Å": 0.7, "film's_largest_move_Å": 3.6, "lesser_sites_passed": 2}, {"neighbours_at_the_top_Å": "H 1.58, H 1.84, C 1.94, H 2.00, Si 2.27, O 2.36", "neighbours_there_Å": "H 1.55, H 1.72, C 2.09, O 2.16, O 2.35, Si 2.56", "guest_moves_Å": 1.7, "film's_largest_move_Å": 4.4, "lesser_sites_passed": 2}, {"top_is": "the highest point of a pull or a band, as no saddle converged", "guest_moves_Å": 0.7, "film's_largest_move_Å": 4.2, "lesser_sites_passed": 3}, {"top_is": "the highest point of a pull or a band, as no saddle converged", "neighbours_at_the_top_Å": "O 2.09, O 2.21, O 2.24, Si 2.40", "neighbours_there_Å": "H 1.54, C 2.08, O 2.26, O 2.31", "guest_moves_Å": 2.9, "film's_largest_move_Å": 5.0, "lesser_sites_passed": 7}, {"neighbours_at_the_top_Å": "O 2.17, Si 2.19, H 2.20, C 2.23, O 2.51", "neighbours_there_Å": "H 1.58, C 2.06, C 2.11, O 2.29", "guest_moves_Å": 2.8, "film's_largest_move_Å": 3.0, "lesser_sites_passed": 3}, {"top_is": "the highest point of a pull or a band, as no saddle converged", "neighbours_at_the_top_Å": "H 1.54, C 2.04, Si 2.16, C 2.31", "guest_moves_Å": 6.1, "film's_largest_move_Å": 5.9, "lesser_sites_passed": 9}], "film's_bonds_changed_at_the_end": {"broken": {"C–H": 4, "C–C": 1}, "made": {"Si–C": 1, "C–H": 6}}, "lasting_change_in_the_film_eV": -2.41}}}, "doubts": ["Some of these results are doubtful; see the notes after them."], "notes_on_the_results": {"doubts": ["The highest top in cell 1 is the highest point of a pull or a band, as no saddle converged, so it's rough.", "In cell 1 the guest leaves the film damaged, so a lower way probably exists, which may be a collective one.", "At the highest top in cell 2, the state in r²SCAN, r²SCAN+rVV10, HSE06 and DD-PBE0 has a moment of about 2 μB, but the structure was found with 0.", "The highest top in cell 2 is the highest point of a pull or a band, as no saddle converged, so it's rough.", "In cell 3 the guest leaves the film damaged, so a lower way probably exists, which may be a collective one.", "At the highest top in cell 4, the state in DD-PBE0 has opposite spins on different atoms, but the structure was found without spin."]}, "run_times": ["further relaxations at one charge, in r²SCAN at the searches' cutoff, in our DFT code, 4 runs (145 atoms): 178 to 227 s each on one H200.", "a stretch of the search for hops, in r²SCAN at the searches' cutoff, in our DFT code, 12 runs (145 atoms): 337 to 2,261 s each on one H200.", "searches for saddles and their ends with a learned potential, and not DFT, 12 runs (145 atoms): 430 to 935 s each on one shared H100.", "single points in r²SCAN, with the search for lower states, in our DFT code, 17 runs (144 to 145 atoms): 113 to 1,944 s each on 8 vCPUs (AMD EPYC, AMD EPYC 9755, Intel Xeon).", "single points in r²SCAN, then r²SCAN+rVV10, then PBEsol, with the search for lower states, in our DFT code, 10 runs (145 atoms): 198 to 703 s each on 8 vCPUs (AMD EPYC, AMD EPYC 9755).", "single points in HSE06, then DD-PBE0, with the search for lower states, in our DFT code, 4 runs (145 atoms): 33 to 52 s each on one H200.", "relaxations of the film with the guest taken out, in r²SCAN at the searches' cutoff, in our DFT code, 6 runs (144 atoms): 439 to 957 s each on 4 vCPUs (AMD EPYC, AMD EPYC 9755).", "bands that could complete a lower chain, in r²SCAN at the searches' cutoff, in our DFT code (145 atoms): 101 s on one H100.", "a stretch of the search for hops, in r²SCAN at the searches' cutoff, in our DFT code, 5 runs (145 atoms): 392 to 4,011 s each on one H100.", "single points in HSE06, then DD-PBE0, with the search for lower states, in our DFT code, 6 runs (145 atoms): 35 to 72 s each on one H100."]}